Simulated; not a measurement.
{"material": "amorphous Si₀.₉Al₀.₁O₁.₁₉N₀.₅₁ on GaN", "family": "amorphous insulators on GaN and silicon carbide", "design": {"channel": "GaN", "host": "Si", "guest": "Al", "share": 0.1, "nitrogen": 0.3}, "what": "one cell of amorphous Si₀.₉Al₀.₁O₁.₁₉N₀.₅₁", "formula": "Al5N23O53Si40", "method": "Quenched from the melt with the learned potential PET-MAD, which also gave the vibrations, and relaxed with its cell in r²SCAN (our DFT code). The gap with vibrations is from one snapshot, so its difference from the gap at rest is noisy. A gap is at Γ. It passes over one filled level for every 20 anions, and up to as many empty ones that are spread over fewer than ten atoms. The optical permittivity is from r²SCAN in VASP.", "check_against_measurements": {"summary": "Barriers for holes were compared with 18 photoemission values from three groups, mostly of simple oxides on GaN. A change of insulator within one group's values was 0.63 eV off, against 1.03 eV for predicting no change, but among the metal oxides alone it was hardly better than predicting no change. Barriers for electrons failed the same check (1.6 eV off, no better than no change), and oxynitrides, the interface's own dipole and the other properties are unchecked.", "properties": {"barrier for holes": {"bar": "missed, with an error in a change of 0.63 eV, where 0.5 was allowed and predicting no change gives 1.03", "least_change_taken_as_resolved": "0.65 eV"}}, "failed": {"barrier for electrons": "an error in a change of 1.63 eV, against a bar of 0.50 and 1.60 for predicting no change"}}, "known_limit": "Against 12 measured cases on GaN and SiC, ten of this method's conduction edges were within about 0.8 eV, as often high as low. MgO's was about 3 eV too low, and that of an oxide of Al and Ti 1.5 eV too high. So a change in the barrier for electrons between insulators was no better than predicting none.", "caveats": ["By our own rule, a cell is partly crystallised if its cations' strongest Bragg peak is over half a perfect crystal's. Glassy ones have 0.15 to 0.4 of it, and some lie between.", "The hybrid's gaps of these glasses can miss those of real films by about 2 eV either way. Silica's is 9.9 eV against a measured 8.9 (Afanas'ev and Stesmans, 2000), and MgO's barriers on GaN are 2.3 eV for holes and 0.1 for electrons, against a measured 1.2 and 2.8 (Supardan and colleagues, 2019)."], "quench_ps": 13.8, "partly_crystallised": false, "density_g_cm3": 2.401, "optical_permittivity_zz": 2.592, "gap_ev": {"r2scan": 4.21, "hse06": 5.171, "dielectric_dependent_pbe0": 7.17, "dielectric_dependent_pbe0_with_vibrations": 7.013}, "cations": {"Al": {"anions_around": 4.2, "median_bond_angstrom": 1.842}, "Si": {"anions_around": 3.95, "median_bond_angstrom": 1.656}}, "largest_force_left_ev_angstrom": 0.042, "structure_from_learned_potential": {"lattice_angstrom": [[11.894, 0.0, 0.0], [0.0, 11.894, 0.0], [0.0, 0.0, 11.894]], "sites_fractional": [["Al", 0.5408, 0.221, 0.4752], ["Si", 0.5827, 0.9862, 0.895], ["N", 0.5889, 0.5188, 0.1277], ["Si", 0.5345, 0.2573, 0.7032], ["N", 0.9368, 0.2089, 0.4677], ["N", 0.0341, 0.7495, 0.8553], ["N", 0.8339, 0.5147, 0.1925], ["Si", 0.1762, 0.5057, 0.8579], ["Si", 0.0843, 0.7058, 0.7217], ["O", 0.4971, 0.0577, 0.8078], ["Si", 0.2674, 0.2329, 0.4128], ["N", 0.6887, 0.6997, 0.1468], ["Al", 0.6874, 0.62, 0.8078], ["N", 0.7011, 0.4603, 0.7767], ["N", 0.327, 0.5658, 0.4019], ["O", 0.4441, 0.9262, 0.6282], ["Si", 0.9457, 0.505, 0.2874], ["O", 0.7077, 0.513, 0.5568], ["O", 0.8058, 0.7243, 0.8351], ["Si", 0.6538, 0.6405, 0.5582], ["O", 0.6128, 0.6439, 0.9282], ["O", 0.7929, 0.3129, 0.6106], ["O", 0.1081, 0.9685, 0.8719], ["O", 0.5381, 0.6314, 0.4871], ["O", 0.5707, 0.288, 0.3329], ["Si", 0.6996, 0.5666, 0.2063], ["N", 0.0531, 0.0416, 0.6113], ["O", 0.4735, 0.3095, 0.1101], ["Si", 0.6991, 0.2327, 0.3191], ["O", 0.8462, 0.7509, 0.2906], ["O", 0.1766, 0.8086, 0.7227], ["Si", 0.0555, 0.416, 0.9954], ["Si", 0.9426, 0.2604, 0.3348], ["O", 0.8344, 0.0974, 0.6259], ["O", 0.1423, 0.587, 0.7555], ["Si", 0.0528, 0.6088, 0.4813], ["O", 0.2608, 0.8208, 0.9352], ["N", 0.9267, 0.5767, 0.4132], ["Si", 0.425, 0.0508, 0.338], ["Si", 0.9239, 0.5799, 0.0981], ["O", 0.4479, 0.7237, 0.3001], ["O", 0.3757, 0.4909, 0.0565], ["O", 0.4979, 0.9211, 0.9729], ["Si", 0.4287, 0.0432, 0.6914], ["N", 0.8707, 0.8807, 0.6855], ["Si", 0.9121, 0.7676, 0.9285], ["O", 0.4617, 0.0858, 0.2146], ["Si", 0.2277, 0.5984, 0.303], ["O", 0.6364, 0.6789, 0.685], ["O", 0.2228, 0.3237, 0.6983], ["N", 0.8759, 0.1281, 0.0456], ["N", 0.8986, 0.7146, 0.0603], ["O", 0.8147, 0.3003, 0.3045], ["Si", 0.9242, 0.9967, 0.6463], ["N", 0.1771, 0.1638, 0.5011], ["Al", 0.5192, 0.2174, 0.2041], ["O", 0.5011, 0.149, 0.6223], ["O", 0.1374, 0.506, 0.5211], ["O", 0.294, 0.0727, 0.6834], ["Si", 0.3853, 0.7502, 0.1804], ["Al", 0.3536, 0.9162, 0.0088], ["Si", 0.2724, 0.482, 0.5049], ["Si", 0.1287, 0.3471, 0.226], ["O", 0.307, 0.4761, 0.835], ["Si", 0.8079, 0.1982, 0.5366], ["Si", 0.0455, 0.1808, 0.5573], ["O", 0.703, 0.5823, 0.3423], ["O", 0.2934, 0.0464, 0.9713], ["O", 0.1267, 0.6573, 0.3727], ["O", 0.6712, 0.1891, 0.1864], ["N", 0.4483, 0.9357, 0.4003], ["O", 0.6815, 0.06, 0.9711], ["O", 0.0974, 0.0917, 0.057], ["N", 0.796, 0.9219, 0.1429], ["O", 0.2484, 0.9384, 0.5173], ["N", 0.6953, 0.1726, 0.4499], ["O", 0.0284, 0.2556, 0.6712], ["N", 0.0843, 0.3913, 0.8574], ["O", 0.9402, 0.4908, 0.9957], ["O", 0.0336, 0.6861, 0.5939], ["Si", 0.4987, 0.4311, 0.0598], ["N", 0.8626, 0.9052, 0.9193], ["Si", 0.1536, 0.8414, 0.8577], ["Si", 0.8227, 0.9902, 0.0283], ["Si", 0.4264, 0.6704, 0.4235], ["O", 0.5403, 0.4147, 0.9306], ["O", 0.2096, 0.2534, 0.2862], ["Si", 0.7902, 0.8672, 0.7981], ["Si", 0.808, 0.6626, 0.3874], ["O", 0.9865, 0.1684, 0.2435], ["O", 0.4264, 0.315, 0.7525], ["O", 0.1443, 0.1778, 0.8542], ["O", 0.4647, 0.71, 0.0772], ["O", 0.2879, 0.3564, 0.4609], ["O", 0.7516, 0.717, 0.4984], ["N", 0.0671, 0.3122, 0.0959], ["O", 0.7286, 0.3153, 0.978], ["O", 0.2103, 0.466, 0.2196], ["Si", 0.9994, 0.1715, 0.1046], ["Si", 0.8033, 0.7861, 0.1615], ["O", 0.0267, 0.5689, 0.1922], ["N", 0.2723, 0.6563, 0.1818], ["Si", 0.3784, 0.89, 0.5107], ["N", 0.3971, 0.1712, 0.4114], ["Si", 0.6556, 0.3656, 0.8768], ["O", 0.3642, 0.7558, 0.5093], ["Si", 0.1664, 0.0727, 0.9398], ["Si", 0.3289, 0.403, 0.7244], ["Si", 0.199, 0.0435, 0.5838], ["Al", 0.7353, 0.1878, 0.0444], ["N", 0.0187, 0.381, 0.314], ["N", 0.1594, 0.5231, 0.0006], ["O", 0.6617, 0.9119, 0.8094], ["O", 0.3471, 0.4871, 0.6189], ["O", 0.3468, 0.8747, 0.1516], ["Si", 0.1162, 0.2822, 0.7733], ["Si", 0.2594, 0.5402, 0.0986], ["O", 0.5811, 0.3338, 0.5957], ["Si", 0.7038, 0.4103, 0.6415], ["Si", 0.5866, 0.6542, 0.0587], ["O", 0.6294, 0.2515, 0.7969]]}, "structure_after_r2scan": {"lattice_angstrom": [[11.798, -0.164, -0.293], [-0.164, 12.077, -0.093], [-0.293, -0.093, 11.796]], "sites_fractional": [["Al", 0.5409, 0.2284, 0.4674], ["Si", 0.5817, 0.9775, 0.8949], ["N", 0.5868, 0.52, 0.1234], ["Si", 0.5296, 0.261, 0.6988], ["N", 0.9346, 0.2121, 0.4665], ["N", 0.0341, 0.7554, 0.8564], ["N", 0.8338, 0.517, 0.1874], ["Si", 0.1729, 0.5036, 0.8591], ["Si", 0.0862, 0.7071, 0.727], ["O", 0.4978, 0.0507, 0.8094], ["Si", 0.2655, 0.2346, 0.4167], ["N", 0.6919, 0.6995, 0.1445], ["Al", 0.6875, 0.6166, 0.8109], ["N", 0.7028, 0.4586, 0.7815], ["N", 0.33, 0.5641, 0.4031], ["O", 0.4452, 0.9302, 0.6209], ["Si", 0.9469, 0.5056, 0.286], ["O", 0.7149, 0.5086, 0.5594], ["O", 0.8054, 0.7244, 0.8368], ["Si", 0.6637, 0.6344, 0.5588], ["O", 0.6075, 0.6428, 0.9245], ["O", 0.7938, 0.311, 0.6169], ["O", 0.1119, 0.9755, 0.8731], ["O", 0.5445, 0.6262, 0.4864], ["O", 0.5682, 0.288, 0.3216], ["Si", 0.7015, 0.5685, 0.2027], ["N", 0.0479, 0.034, 0.6009], ["O", 0.4734, 0.3048, 0.0948], ["Si", 0.6955, 0.232, 0.314], ["O", 0.8511, 0.7526, 0.2959], ["O", 0.1784, 0.811, 0.7288], ["Si", 0.0493, 0.4174, 0.9927], ["Si", 0.9414, 0.2638, 0.3338], ["O", 0.8341, 0.0973, 0.6206], ["O", 0.1376, 0.5885, 0.7613], ["Si", 0.0592, 0.6109, 0.4822], ["O", 0.2601, 0.8279, 0.9439], ["N", 0.931, 0.5768, 0.412], ["Si", 0.4137, 0.0562, 0.3334], ["Si", 0.9243, 0.5816, 0.0962], ["O", 0.4576, 0.7209, 0.3019], ["O", 0.3721, 0.4842, 0.0617], ["O", 0.4993, 0.9182, 0.9768], ["Si", 0.4282, 0.0425, 0.6887], ["N", 0.8593, 0.8843, 0.6844], ["Si", 0.9147, 0.7703, 0.9316], ["O", 0.447, 0.0895, 0.2096], ["Si", 0.2273, 0.6003, 0.3043], ["O", 0.643, 0.6733, 0.6845], ["O", 0.2178, 0.329, 0.6996], ["N", 0.8757, 0.1271, 0.0447], ["N", 0.9024, 0.7158, 0.063], ["O", 0.8119, 0.3, 0.2989], ["Si", 0.918, 0.9947, 0.6418], ["N", 0.1757, 0.1583, 0.4989], ["Al", 0.514, 0.2144, 0.1914], ["O", 0.4956, 0.1495, 0.6241], ["O", 0.1415, 0.5088, 0.5199], ["O", 0.2918, 0.0662, 0.682], ["Si", 0.3903, 0.7479, 0.1814], ["Al", 0.3579, 0.9204, 0.0178], ["Si", 0.2762, 0.4838, 0.5066], ["Si", 0.1254, 0.3506, 0.2279], ["O", 0.3046, 0.4766, 0.8406], ["Si", 0.8081, 0.2007, 0.5368], ["Si", 0.0451, 0.1735, 0.5552], ["O", 0.707, 0.5817, 0.3398], ["O", 0.2997, 0.0504, 0.9859], ["O", 0.1331, 0.6615, 0.3766], ["O", 0.6654, 0.1816, 0.1813], ["N", 0.4308, 0.9402, 0.3904], ["O", 0.6842, 0.053, 0.9705], ["O", 0.1012, 0.0995, 0.0603], ["N", 0.8054, 0.9207, 0.1453], ["O", 0.2405, 0.9301, 0.513], ["N", 0.6913, 0.1781, 0.4463], ["O", 0.029, 0.2393, 0.6748], ["N", 0.0782, 0.389, 0.8549], ["O", 0.9361, 0.4934, 0.9915], ["O", 0.0378, 0.6867, 0.5946], ["Si", 0.4956, 0.4286, 0.0547], ["N", 0.8644, 0.9043, 0.9218], ["Si", 0.153, 0.849, 0.8617], ["Si", 0.8246, 0.989, 0.0299], ["Si", 0.4322, 0.6692, 0.4239], ["O", 0.5383, 0.416, 0.926], ["O", 0.2061, 0.259, 0.2887], ["Si", 0.7865, 0.8645, 0.7985], ["Si", 0.8145, 0.6623, 0.3888], ["O", 0.9892, 0.1752, 0.2439], ["O", 0.4257, 0.3218, 0.7458], ["O", 0.1579, 0.1839, 0.8624], ["O", 0.4621, 0.7058, 0.0755], ["O", 0.2884, 0.3559, 0.4717], ["O", 0.7624, 0.7108, 0.5028], ["N", 0.0615, 0.3159, 0.0944], ["O", 0.7249, 0.3132, 0.9843], ["O", 0.2097, 0.4672, 0.2217], ["Si", 0.0013, 0.1753, 0.1039], ["Si", 0.8089, 0.7868, 0.1634], ["O", 0.0297, 0.5687, 0.1939], ["N", 0.2742, 0.655, 0.1841], ["Si", 0.3731, 0.8903, 0.5035], ["N", 0.3946, 0.1753, 0.4099], ["Si", 0.654, 0.3657, 0.8796], ["O", 0.3717, 0.7571, 0.5043], ["Si", 0.1731, 0.0786, 0.9468], ["Si", 0.3274, 0.4083, 0.727], ["Si", 0.1946, 0.0358, 0.5775], ["Al", 0.7348, 0.184, 0.0428], ["N", 0.018, 0.3844, 0.3146], ["N", 0.1566, 0.5223, 0.0013], ["O", 0.656, 0.901, 0.8119], ["O", 0.3487, 0.495, 0.6266], ["O", 0.3559, 0.8714, 0.157], ["Si", 0.1182, 0.2798, 0.777], ["Si", 0.26, 0.5379, 0.1022], ["O", 0.5799, 0.3334, 0.5918], ["Si", 0.7074, 0.4085, 0.6448], ["Si", 0.5836, 0.6532, 0.0556], ["O", 0.6255, 0.2531, 0.7972]]}, "run_times": ["r²SCAN and HSE06 on the channel's crystal in our DFT code (4 atoms): 11 s on 16 vCPUs (Intel Xeon).", "melt, quench and vibrations of the glass with PET-MAD, 6 runs (121 atoms): 1,968 to 2,342 s each on 4 vCPUs (AMD EPYC).", "r²SCAN relaxation of the glass in our DFT code, 6 runs (121 atoms): 79 to 375 s each on 16 vCPUs (AMD EPYC, Intel Xeon).", "levels of the glass in our DFT code, once with HSE06 and twice with dielectric-dependent PBE0, 6 runs (121 atoms): 205 to 461 s each on 16 vCPUs (AMD EPYC, Intel Xeon).", "melt and quench of the insulator on the channel with PET-MAD, 10 runs (305 atoms): 994 to 2,190 s each on 16 vCPUs (AMD EPYC, Intel Xeon).", "r²SCAN relaxation of the stack in our DFT code, 10 runs (395 atoms): 376 to 1,124 s each on 16 vCPUs (AMD EPYC, Intel Xeon)."]}